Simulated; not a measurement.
{"formula": "ScMg16Al12", "space_group": "I-43m", "property": "relaxed structure and formation energy", "method": {"name": "r²SCAN", "program": "dft", "known_error": "On alloys and other crystals with few anions or none in our tests, it missed measured formation enthalpies by 0.05 eV per atom and volumes by 1.5% on average. Its competing phases and elements may have used any of our builds. Put on one zero, their energies agreed within 0.13 meV per atom in nine of ten, but about one magnetic run in fifty ended in another state."}, "notes": ["A learned potential took the relaxation's first steps, and DFT finished it. No distortion of lower symmetry was looked for, except any that an order of spins or orbitals brings, so the crystal may be unstable against one.", "The hull is built from a list of measured and predicted phases of these elements, in the same method. Most of those were relaxed by a learned potential and then loosely by DFT, which in a few left the potential's cell as it was.", "In our tests the cohesive energies of 22 transition metals missed by 0.4 eV per atom on average, and a compound carries its elements' errors in proportion.", "The states at the Fermi level are averaged over about 0.1 eV.", "A label such as Mg1 counts that element's sites, in the structure's order.", "The formation energy is relative to hcp Sc (ferromagnetic in r²SCAN, unlike the real metal; the moments lower that metal by about 40 meV per Sc atom), hcp Mg and fcc Al.", "The relaxed crystal is itself among the listed phases, one from the Materials Project."], "values": {"formation_energy_eV_per_atom": -0.063, "energy_above_hull_meV_per_atom": 18, "cohesive_energy_eV_per_atom": 2.63, "band_gap_eV": 0.0, "states_at_fermi_level_per_eV_per_atom": 0.39, "unenhanced_sommerfeld_coefficient_mJ_per_K2_per_mol_of_atoms": 0.92, "density_g_per_cm3": 2.22, "volume_Å3_per_atom": 19.56, "magnetic_order": "none", "dimensions_of_bonding": 3, "is_polar": false, "nearest_neighbours_Å": {"Al–Al": 2.65, "Mg–Al": 2.86, "Mg–Mg": 3.02, "Sc–Al": 3.17}, "neighbours": {"Sc": "12 Al at 3.17 Å and 4 Mg at 3.17 Å", "Mg1": "6 Mg (3 at 3.02 and 3 at 3.50 Å), 9 Al (6 at 3.09 and 3 at 3.50 Å) and 1 Sc at 3.17 Å", "Mg2": "5 Al (1 at 2.86, 2 at 2.97 and 2 at 3.15 Å) and 8 Mg at 3.02 to 3.50 Å", "Al": "3 Al (1 at 2.65 and 2 at 2.74 Å), 8 Mg at 2.86 to 3.50 Å and 1 Sc at 3.17 Å [distorted icosahedron]"}, "lowest_mixture_of_other_formulas": [{"formula": "Mg3Al2", "space_group": "P4_132", "share_of_atoms": 0.776, "formation_energy_eV_per_atom": -0.018, "structure_is_from": "OQMD"}, {"formula": "ScAl3", "space_group": "Pm-3m", "share_of_atoms": 0.138, "formation_energy_eV_per_atom": -0.481, "structure_is_from": "the Materials Project"}, {"formula": "Mg", "share_of_atoms": 0.086}], "energy_above_that_mixture_meV_per_atom": 18}, "structure": {"cell": {"a": 10.43}, "sites": [["Sc", "2a", 0, 0, 0], ["Mg", "8c", 0.1755, 0.1755, 0.1755], ["Mg", "24g", 0.1425, 0.1425, 0.4609], ["Al", "24g", 0.0899, 0.0899, 0.7244]], "relaxed_in": "r²SCAN", "before_relaxation": {"source": "a calculated one from the Materials Project", "space_group": "I-43m", "cell": {"a": 10.509}, "sites": [["Sc", "2a", 0, 0, 0], ["Mg", "8c", 0.1749, 0.1749, 0.1749], ["Mg", "24g", 0.1424, 0.1424, 0.4604], ["Al", "24g", 0.0903, 0.0903, 0.7246]]}}, "notes_on_the_results": {"notes": ["Learned potentials relaxed some other structures of this formula and put them higher, and DFT didn't calculate them, so one may still be lower. The nearest are in space groups R3m and Cm, and are estimated to lie about 10 and 25 meV per atom higher.", "No moments survive from a start with parallel spins."]}, "run_times": {"relaxation_and_ground_state": ["The learned potential PET-MAD, first guess at the structure, which DFT may not use (29 atoms): 14 s on 4 vCPUs (AMD EPYC).", "r²SCAN single point, 2 runs (29 atoms): 17 s (4×4×4 k-mesh, light settings) and 43 s (3×3×3 k-mesh, spin-polarised) on 4 vCPUs (AMD EPYC).", "r²SCAN single point, 2 runs (29 atoms): 9 s (4×4×4 k-mesh, spin-polarised, light settings) and 12 s (6×6×6 k-mesh) on 16 vCPUs (AMD EPYC).", "r²SCAN relaxation (29 atoms, 4×4×4 k-mesh, 4 steps): 11 s on 16 vCPUs (AMD EPYC).", "r²SCAN single point with band energies (29 atoms, 5×5×5 k-mesh, bands at 29 k-points): 15 s on 16 vCPUs (AMD EPYC).", "Together these used 17 vCPU-minutes."]}}